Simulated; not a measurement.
{"material": "amorphous Ba₀.₇Sc₀.₃O₁.₁₅ on GaN", "family": "amorphous insulators on GaN and silicon carbide", "design": {"channel": "GaN", "host": "Ba", "guest": "Sc", "share": 0.3, "nitrogen": 0}, "what": "one periodic stack of amorphous Ba₀.₇Sc₀.₃O₁.₁₅ and GaN(0001), with two interfaces", "formula": "Ba32Ga120Sc14H18N120O62", "method": "Quenched from the melt with the learned potential PET-MAD, and partly relaxed in r²SCAN with the channel's inner planes held. The barriers use this stack's line-up, HSE06 edges for the channel, and dielectric-dependent PBE0 edges for the vibrating glass. The channel is two mirrored halves, whose backs are capped with hydrogen and face each other across a gap.", "check_against_measurements": {"summary": "Barriers for holes were compared with 18 photoemission values from three groups, mostly of simple oxides on GaN. A change of insulator within one group's values was 0.63 eV off, against 1.03 eV for predicting no change, but among the metal oxides alone it was hardly better than predicting no change. Barriers for electrons failed the same check (1.6 eV off, no better than no change), and oxynitrides, the interface's own dipole and the other properties are unchecked.", "properties": {"barrier for holes": {"bar": "missed, with an error in a change of 0.63 eV, where 0.5 was allowed and predicting no change gives 1.03", "least_change_taken_as_resolved": "0.65 eV"}}, "failed": {"barrier for electrons": "an error in a change of 1.63 eV, against a bar of 0.50 and 1.60 for predicting no change"}}, "known_limit": "Against 12 measured cases on GaN and SiC, ten of this method's conduction edges were within about 0.8 eV, as often high as low. MgO's was about 3 eV too low, and that of an oxide of Al and Ti 1.5 eV too high. So a change in the barrier for electrons between insulators was no better than predicting none.", "caveats": ["By our own rule, a cell is partly crystallised if its cations' strongest Bragg peak is over half a perfect crystal's. Glassy ones have 0.15 to 0.4 of it, and some lie between.", "The hybrid's gaps of these glasses can miss those of real films by about 2 eV either way. Silica's is 9.9 eV against a measured 8.9 (Afanas'ev and Stesmans, 2000), and MgO's barriers on GaN are 2.3 eV for holes and 0.1 for electrons, against a measured 1.2 and 2.8 (Supardan and colleagues, 2019)."], "quench_ps": 13.8, "partly_crystallised": false, "strongest_bragg_peak_of_the_cations": 0.195, "barriers_ev": {"electrons": 1.165, "holes": 0.14}, "r2scan_gap_at_one_k_point_ev": 1.672, "largest_force_left_ev_angstrom": 0.264, "structure_from_learned_potential": {"lattice_angstrom": [[9.567, 5.524, 0.0], [-9.567, 5.524, 0.0], [0.0, 0.0, 52.511]], "sites_fractional": [["Ga", 0.0077, 0.5064, 0.5371], ["Ga", 0.1647, 0.8357, 0.5385], ["Ga", 0.0036, 0.002, 0.5367], ["Ga", 0.1683, 0.3332, 0.526], ["Ga", 0.3353, 0.6688, 0.5365], ["Ga", 0.3386, 0.1887, 0.5321], ["Ga", 0.4865, 0.481, 0.5338], ["Ga", 0.6648, 0.8334, 0.5347], ["Ga", 0.4921, 0.0079, 0.5344], ["Ga", 0.6746, 0.336, 0.5241], ["Ga", 0.82, 0.6555, 0.5364], ["Ga", 0.838, 0.1661, 0.535], ["N", 0.1703, 0.6723, 0.5236], ["N", 0.3267, 0.0096, 0.5232], ["N", 0.1647, 0.1655, 0.52], ["N", 0.3337, 0.5024, 0.5208], ["N", 0.4982, 0.84, 0.5232], ["N", 0.5096, 0.3358, 0.5183], ["N", 0.6539, 0.6592, 0.5233], ["N", 0.8361, 0.9994, 0.5226], ["N", 0.6697, 0.1652, 0.5214], ["N", 0.8425, 0.5031, 0.5213], ["N", 0.9923, 0.8276, 0.5248], ["N", 0.0005, 0.3354, 0.5225], ["Ga", 0.1678, 0.6683, 0.4862], ["Ga", 0.3313, 0.9998, 0.4855], ["Ga", 0.1653, 0.1637, 0.4832], ["Ga", 0.3356, 0.5033, 0.4838], ["Ga", 0.4996, 0.8337, 0.4856], ["Ga", 0.4991, 0.3337, 0.4821], ["Ga", 0.6657, 0.6661, 0.4856], ["Ga", 0.8343, 0.9994, 0.4854], ["Ga", 0.6666, 0.1629, 0.4838], ["Ga", 0.8383, 0.5046, 0.4839], ["Ga", 0.9997, 0.8327, 0.4866], ["Ga", 0.9976, 0.334, 0.4844], ["N", 0.0, 0.5, 0.4727], ["N", 0.1667, 0.8333, 0.4727], ["N", 0.0, 0.0, 0.4727], ["N", 0.1667, 0.3333, 0.4727], ["N", 0.3333, 0.6667, 0.4727], ["N", 0.3333, 0.1667, 0.4727], ["N", 0.5, 0.5, 0.4727], ["N", 0.6667, 0.8333, 0.4727], ["N", 0.5, 0.0, 0.4727], ["N", 0.6667, 0.3333, 0.4727], ["N", 0.8333, 0.6667, 0.4727], ["N", 0.8333, 0.1667, 0.4727], ["Ga", 0.0, 0.5, 0.4354], ["Ga", 0.1667, 0.8333, 0.4354], ["Ga", 0.0, 0.0, 0.4354], ["Ga", 0.1667, 0.3333, 0.4354], ["Ga", 0.3333, 0.6667, 0.4354], ["Ga", 0.3333, 0.1667, 0.4354], ["Ga", 0.5, 0.5, 0.4354], ["Ga", 0.6667, 0.8333, 0.4354], ["Ga", 0.5, 0.0, 0.4354], ["Ga", 0.6667, 0.3333, 0.4354], ["Ga", 0.8333, 0.6667, 0.4354], ["Ga", 0.8333, 0.1667, 0.4354], ["N", 0.1667, 0.6667, 0.4232], ["N", 0.3333, 1.0, 0.4232], ["N", 0.1667, 0.1667, 0.4232], ["N", 0.3333, 0.5, 0.4232], ["N", 0.5, 0.8333, 0.4232], ["N", 0.5, 0.3333, 0.4232], ["N", 0.6667, 0.6667, 0.4232], ["N", 0.8333, 1.0, 0.4232], ["N", 0.6667, 0.1667, 0.4232], ["N", 0.8333, 0.5, 0.4232], ["N", 0.0, 0.8333, 0.4232], ["N", 1.0, 0.3333, 0.4232], ["Ga", 0.1667, 0.6667, 0.3859], ["Ga", 0.3333, 1.0, 0.3859], ["Ga", 0.1667, 0.1667, 0.3859], ["Ga", 0.3333, 0.5, 0.3859], ["Ga", 0.5, 0.8333, 0.3859], ["Ga", 0.5, 0.3333, 0.3859], ["Ga", 0.6667, 0.6667, 0.3859], ["Ga", 0.8333, 1.0, 0.3859], ["Ga", 0.6667, 0.1667, 0.3859], ["Ga", 0.8333, 0.5, 0.3859], ["Ga", 0.0, 0.8333, 0.3859], ["Ga", 1.0, 0.3333, 0.3859], ["N", 0.0, 0.5, 0.3737], ["N", 0.1667, 0.8333, 0.3737], ["N", 0.0, 0.0, 0.3737], ["N", 0.1667, 0.3333, 0.3737], ["N", 0.3333, 0.6667, 0.3737], ["N", 0.3333, 0.1667, 0.3737], ["N", 0.5, 0.5, 0.3737], ["N", 0.6667, 0.8333, 0.3737], ["N", 0.5, 0.0, 0.3737], ["N", 0.6667, 0.3333, 0.3737], ["N", 0.8333, 0.6667, 0.3737], ["N", 0.8333, 0.1667, 0.3737], ["Ga", 0.0, 0.5, 0.3365], ["Ga", 0.1667, 0.8333, 0.3365], ["Ga", 0.0, 0.0, 0.3365], ["Ga", 0.1667, 0.3333, 0.3365], ["Ga", 0.3333, 0.6667, 0.3365], ["Ga", 0.3333, 0.1667, 0.3365], ["Ga", 0.5, 0.5, 0.3365], ["Ga", 0.6667, 0.8333, 0.3365], ["Ga", 0.5, 0.0, 0.3365], ["Ga", 0.6667, 0.3333, 0.3365], ["Ga", 0.8333, 0.6667, 0.3365], ["Ga", 0.8333, 0.1667, 0.3365], ["N", 0.1667, 0.6667, 0.3243], ["N", 0.3333, 1.0, 0.3243], ["N", 0.1667, 0.1667, 0.3243], ["N", 0.3333, 0.5, 0.3243], ["N", 0.5, 0.8333, 0.3243], ["N", 0.5, 0.3333, 0.3243], ["N", 0.6667, 0.6667, 0.3243], ["N", 0.8333, 1.0, 0.3243], ["N", 0.6667, 0.1667, 0.3243], ["N", 0.8333, 0.5, 0.3243], ["N", 0.0, 0.8333, 0.3243], ["N", 1.0, 0.3333, 0.3243], ["H", 0.3333, 1.0, 0.3049], ["H", 0.1667, 0.1667, 0.3049], ["H", 0.3333, 0.5, 0.3049], ["H", 0.5, 0.8333, 0.3049], ["H", 0.6667, 0.6667, 0.3049], ["H", 0.6667, 0.1667, 0.3049], ["H", 0.8333, 0.5, 0.3049], ["H", 0.0, 0.8333, 0.3049], ["H", 1.0, 0.3333, 0.3049], ["Ga", 0.9987, 0.499, 0.0078], ["Ga", 0.1602, 0.8216, 0.9974], ["Ga", 0.0026, 0.0029, 0.9986], ["Ga", 0.1662, 0.3379, 0.9999], ["Ga", 0.3359, 0.6675, 0.0098], ["Ga", 0.3323, 0.1683, 0.9997], ["Ga", 0.5034, 0.5019, 0.998], ["Ga", 0.669, 0.8346, 0.9976], ["Ga", 0.4951, 0.9987, 0.9987], ["Ga", 0.6656, 0.3327, 0.9992], ["Ga", 0.8314, 0.6736, 0.9976], ["Ga", 0.83, 0.1634, 0.0002], ["N", 0.1667, 0.6643, 0.0145], ["N", 0.3262, 0.9946, 0.0108], ["N", 0.1665, 0.171, 0.0122], ["N", 0.3363, 0.4998, 0.0127], ["N", 0.5027, 0.8363, 0.0119], ["N", 0.5014, 0.3354, 0.0119], ["N", 0.665, 0.6683, 0.0118], ["N", 0.8334, 0.9984, 0.012], ["N", 0.6627, 0.165, 0.0121], ["N", 0.8329, 0.5037, 0.0113], ["N", 0.0011, 0.8341, 0.0109], ["N", 0.9972, 0.3312, 0.0129], ["Ga", 0.1661, 0.6686, 0.0518], ["Ga", 0.3323, 0.9994, 0.0485], ["Ga", 0.1664, 0.166, 0.0491], ["Ga", 0.3343, 0.4966, 0.0504], ["Ga", 0.5049, 0.8379, 0.0501], ["Ga", 0.4999, 0.3335, 0.049], ["Ga", 0.6664, 0.6671, 0.0487], ["Ga", 0.8338, 0.9992, 0.049], ["Ga", 0.6662, 0.1668, 0.0491], ["Ga", 0.8301, 0.5007, 0.0498], ["Ga", 0.0, 0.8338, 0.0484], ["Ga", 0.9996, 0.3305, 0.0505], ["N", 0.0, 0.5, 0.0616], ["N", 0.1667, 0.8333, 0.0616], ["N", 0.0, 0.0, 0.0616], ["N", 0.1667, 0.3333, 0.0616], ["N", 0.3333, 0.6667, 0.0616], ["N", 0.3333, 0.1667, 0.0616], ["N", 0.5, 0.5, 0.0616], ["N", 0.6667, 0.8333, 0.0616], ["N", 0.5, 0.0, 0.0616], ["N", 0.6667, 0.3333, 0.0616], ["N", 0.8333, 0.6667, 0.0616], ["N", 0.8333, 0.1667, 0.0616], ["Ga", 0.0, 0.5, 0.0989], ["Ga", 0.1667, 0.8333, 0.0989], ["Ga", 0.0, 0.0, 0.0989], ["Ga", 0.1667, 0.3333, 0.0989], ["Ga", 0.3333, 0.6667, 0.0989], ["Ga", 0.3333, 0.1667, 0.0989], ["Ga", 0.5, 0.5, 0.0989], ["Ga", 0.6667, 0.8333, 0.0989], ["Ga", 0.5, 0.0, 0.0989], ["Ga", 0.6667, 0.3333, 0.0989], ["Ga", 0.8333, 0.6667, 0.0989], ["Ga", 0.8333, 0.1667, 0.0989], ["N", 0.1667, 0.6667, 0.1111], ["N", 0.3333, 1.0, 0.1111], ["N", 0.1667, 0.1667, 0.1111], ["N", 0.3333, 0.5, 0.1111], ["N", 0.5, 0.8333, 0.1111], ["N", 0.5, 0.3333, 0.1111], ["N", 0.6667, 0.6667, 0.1111], ["N", 0.8333, 1.0, 0.1111], ["N", 0.6667, 0.1667, 0.1111], ["N", 0.8333, 0.5, 0.1111], ["N", 0.0, 0.8333, 0.1111], ["N", 1.0, 0.3333, 0.1111], ["Ga", 0.1667, 0.6667, 0.1484], ["Ga", 0.3333, 1.0, 0.1484], ["Ga", 0.1667, 0.1667, 0.1484], ["Ga", 0.3333, 0.5, 0.1484], ["Ga", 0.5, 0.8333, 0.1484], ["Ga", 0.5, 0.3333, 0.1484], ["Ga", 0.6667, 0.6667, 0.1484], ["Ga", 0.8333, 1.0, 0.1484], ["Ga", 0.6667, 0.1667, 0.1484], ["Ga", 0.8333, 0.5, 0.1484], ["Ga", 0.0, 0.8333, 0.1484], ["Ga", 1.0, 0.3333, 0.1484], ["N", 0.0, 0.5, 0.1606], ["N", 0.1667, 0.8333, 0.1606], ["N", 0.0, 0.0, 0.1606], ["N", 0.1667, 0.3333, 0.1606], ["N", 0.3333, 0.6667, 0.1606], ["N", 0.3333, 0.1667, 0.1606], ["N", 0.5, 0.5, 0.1606], ["N", 0.6667, 0.8333, 0.1606], ["N", 0.5, 0.0, 0.1606], ["N", 0.6667, 0.3333, 0.1606], ["N", 0.8333, 0.6667, 0.1606], ["N", 0.8333, 0.1667, 0.1606], ["Ga", 0.0, 0.5, 0.1978], ["Ga", 0.1667, 0.8333, 0.1978], ["Ga", 0.0, 0.0, 0.1978], ["Ga", 0.1667, 0.3333, 0.1978], ["Ga", 0.3333, 0.6667, 0.1978], ["Ga", 0.3333, 0.1667, 0.1978], ["Ga", 0.5, 0.5, 0.1978], ["Ga", 0.6667, 0.8333, 0.1978], ["Ga", 0.5, 0.0, 0.1978], ["Ga", 0.6667, 0.3333, 0.1978], ["Ga", 0.8333, 0.6667, 0.1978], ["Ga", 0.8333, 0.1667, 0.1978], ["N", 0.1667, 0.6667, 0.21], ["N", 0.3333, 1.0, 0.21], ["N", 0.1667, 0.1667, 0.21], ["N", 0.3333, 0.5, 0.21], ["N", 0.5, 0.8333, 0.21], ["N", 0.5, 0.3333, 0.21], ["N", 0.6667, 0.6667, 0.21], ["N", 0.8333, 1.0, 0.21], ["N", 0.6667, 0.1667, 0.21], ["N", 0.8333, 0.5, 0.21], ["N", 0.0, 0.8333, 0.21], ["N", 1.0, 0.3333, 0.21], ["H", 0.3333, 1.0, 0.2295], ["H", 0.1667, 0.1667, 0.2295], ["H", 0.3333, 0.5, 0.2295], ["H", 0.5, 0.8333, 0.2295], ["H", 0.6667, 0.6667, 0.2295], ["H", 0.6667, 0.1667, 0.2295], ["H", 0.8333, 0.5, 0.2295], ["H", 0.0, 0.8333, 0.2295], ["H", 1.0, 0.3333, 0.2295], ["Ba", 0.3466, 0.4415, 0.887], ["Sc", 0.1397, 0.1667, 0.6513], ["O", 0.0182, 0.1567, 0.9204], ["O", 0.3778, 0.3317, 0.5592], ["O", 0.3104, 0.7852, 0.9092], ["Ba", 0.0705, 0.6669, 0.7382], ["O", 0.1143, 0.4688, 0.902], ["O", 0.1448, 0.7501, 0.9654], ["O", 0.1415, 0.4276, 0.7534], ["Ba", 0.1686, 0.4112, 0.5921], ["O", 0.5628, 0.0892, 0.8656], ["O", 0.7589, 0.3155, 0.6825], ["O", 0.985, 0.2024, 0.6427], ["Sc", 0.6529, 0.1508, 0.9472], ["Ba", 0.7459, 0.3479, 0.5854], ["O", 0.0565, 0.0516, 0.5696], ["O", 0.2034, 0.177, 0.6863], ["O", 0.372, 0.6046, 0.6246], ["O", 0.9307, 0.11, 0.7838], ["Sc", 0.5044, 0.343, 0.9417], ["O", 0.5267, 0.1842, 0.9221], ["O", 0.2428, 0.5051, 0.6775], ["O", 0.7781, 0.7519, 0.6225], ["Ba", 0.3428, 0.7997, 0.6072], ["O", 0.5488, 0.3719, 0.8654], ["O", 0.8223, 0.16, 0.9658], ["O", 0.7489, 0.1031, 0.9186], ["O", 0.1812, 0.8485, 0.573], ["Ba", 0.4559, 0.2787, 0.8216], ["Ba", 0.9027, 0.5422, 0.9396], ["Ba", 0.7371, 0.0894, 0.6624], ["Ba", 0.431, 0.9429, 0.8285], ["O", 0.4903, 0.99, 0.9637], ["Ba", 0.2817, 0.9631, 0.9363], ["Sc", 0.1171, 0.2566, 0.7696], ["Ba", 0.5651, 0.8905, 0.8943], ["O", 0.7183, 0.8885, 0.6865], ["O", 0.3451, 0.6343, 0.5699], ["Ba", 0.9908, 0.4598, 0.6596], ["O", 0.5019, 0.6456, 0.9133], ["Ba", 0.7177, 0.1646, 0.7699], ["O", 0.5013, 0.0481, 0.569], ["Ba", 0.2063, 0.5515, 0.803], ["Sc", 0.1727, 0.2192, 0.9474], ["O", 0.3321, 0.1885, 0.9651], ["Ba", 0.0465, 0.1029, 0.828], ["O", 0.2487, 0.7822, 0.7786], ["Ba", 0.3194, 0.6253, 0.9455], ["O", 0.9611, 0.1814, 0.8675], ["Ba", 0.0445, 0.7394, 0.8293], ["Ba", 0.5826, 0.3135, 0.6563], ["O", 0.8264, 0.1668, 0.57], ["O", 0.2361, 0.3051, 0.8004], ["O", 0.796, 0.4376, 0.627], ["O", 0.0232, 0.7207, 0.8815], ["Ba", 0.0051, 0.9786, 0.8891], ["Ba", 0.8906, 0.9933, 0.6074], ["Sc", 0.1714, 0.8837, 0.6591], ["Ba", 0.2198, 0.0102, 0.776], ["O", 0.1857, 0.1733, 0.7433], ["O", 0.6285, 0.9957, 0.6174], ["Ba", 0.7544, 0.6087, 0.8783], ["Ba", 0.4256, 0.7761, 0.6817], ["O", 0.0153, 0.0322, 0.9639], ["O", 0.6096, 0.1844, 0.8079], ["Sc", 0.6457, 0.0062, 0.5815], ["O", 0.6649, 0.5047, 0.921], ["O", 0.8161, 0.6723, 0.9634], ["O", 0.8807, 0.8377, 0.8283], ["Ba", 0.3452, 0.0612, 0.7104], ["O", 0.5238, 0.5065, 0.6701], ["O", 0.3235, 0.2828, 0.9204], ["O", 0.6711, 0.3305, 0.964], ["O", 0.3267, 0.8019, 0.7218], ["O", 0.5029, 0.5098, 0.963], ["Sc", 0.4173, 0.8669, 0.7563], ["O", 0.3781, 0.9845, 0.666], ["Sc", 0.6628, 0.6747, 0.9395], ["O", 0.9861, 0.832, 0.7537], ["Ba", 0.7702, 0.7122, 0.6685], ["O", 0.0657, 0.8328, 0.6917], ["Ba", 0.291, 0.4002, 0.7159], ["O", 0.4574, 0.0603, 0.7524], ["O", 0.1355, 0.7196, 0.6392], ["Ba", 0.822, 0.2844, 0.8386], ["Sc", 0.9403, 0.2669, 0.8991], ["O", 0.9718, 0.4926, 0.8128], ["O", 0.1123, 0.99, 0.6339], ["O", 0.8012, 0.8497, 0.9155], ["Ba", 0.573, 0.6181, 0.5949], ["Ba", 0.7891, 0.8399, 0.7836], ["O", 0.6732, 0.8395, 0.9625], ["Sc", 0.3576, 0.4773, 0.6515], ["O", 0.2609, 0.6909, 0.8509], ["Ba", 0.978, 0.9777, 0.7166], ["O", 0.6719, 0.8491, 0.5696], ["Sc", 0.1684, 0.6591, 0.8847], ["O", 0.8128, 0.3538, 0.887], ["O", 0.2477, 0.0232, 0.8248], ["O", 0.2918, 0.3047, 0.6286], ["O", 0.0003, 0.4898, 0.5715], ["Ba", 0.2748, 0.0978, 0.5925], ["O", 0.5903, 0.8902, 0.7717], ["Ba", 0.9606, 0.6941, 0.6027], ["Sc", 0.6032, 0.2499, 0.8868], ["Sc", 0.8434, 0.0129, 0.9428], ["O", 0.1711, 0.3736, 0.9658], ["O", 0.7574, 0.58, 0.5678]]}, "structure_after_r2scan": {"lattice_angstrom": [[9.567, 5.524, 0.0], [-9.567, 5.524, 0.0], [0.0, 0.0, 52.511]], "sites_fractional": [["Ga", 0.0071, 0.5053, 0.5376], ["Ga", 0.1642, 0.834, 0.5388], ["Ga", 0.0043, 0.0025, 0.537], ["Ga", 0.1679, 0.3319, 0.5263], ["Ga", 0.3362, 0.6688, 0.5367], ["Ga", 0.3384, 0.1883, 0.5328], ["Ga", 0.4875, 0.4816, 0.5346], ["Ga", 0.6655, 0.8326, 0.5351], ["Ga", 0.4924, 0.0073, 0.535], ["Ga", 0.6745, 0.3363, 0.5251], ["Ga", 0.8192, 0.6549, 0.5366], ["Ga", 0.8362, 0.1639, 0.536], ["N", 0.1703, 0.6711, 0.5236], ["N", 0.3269, 0.0089, 0.5236], ["N", 0.1655, 0.1649, 0.52], ["N", 0.3339, 0.5014, 0.521], ["N", 0.4993, 0.8403, 0.5232], ["N", 0.5092, 0.3356, 0.5187], ["N", 0.6544, 0.6592, 0.5232], ["N", 0.8363, 0.9993, 0.5228], ["N", 0.6696, 0.1652, 0.5218], ["N", 0.8425, 0.5032, 0.5214], ["N", 0.9923, 0.8274, 0.5249], ["N", 0.9995, 0.3334, 0.5228], ["Ga", 0.1676, 0.6681, 0.4864], ["Ga", 0.3313, 1.0, 0.4859], ["Ga", 0.1655, 0.1638, 0.4835], ["Ga", 0.3356, 0.5032, 0.4841], ["Ga", 0.4998, 0.8338, 0.4859], ["Ga", 0.4994, 0.3338, 0.4826], ["Ga", 0.6654, 0.666, 0.4858], ["Ga", 0.8343, 0.9996, 0.4858], ["Ga", 0.6666, 0.1632, 0.4843], ["Ga", 0.8381, 0.5043, 0.4843], ["Ga", 0.9994, 0.8325, 0.4869], ["Ga", 0.9973, 0.3337, 0.4849], ["N", 0.0, 0.5, 0.4727], ["N", 0.1667, 0.8333, 0.4727], ["N", 0.0, 0.0, 0.4727], ["N", 0.1667, 0.3333, 0.4727], ["N", 0.3333, 0.6667, 0.4727], ["N", 0.3333, 0.1667, 0.4727], ["N", 0.5, 0.5, 0.4727], ["N", 0.6667, 0.8333, 0.4727], ["N", 0.5, 0.0, 0.4727], ["N", 0.6667, 0.3333, 0.4727], ["N", 0.8333, 0.6667, 0.4727], ["N", 0.8333, 0.1667, 0.4727], ["Ga", 0.0, 0.5, 0.4354], ["Ga", 0.1667, 0.8333, 0.4354], ["Ga", 0.0, 0.0, 0.4354], ["Ga", 0.1667, 0.3333, 0.4354], ["Ga", 0.3333, 0.6667, 0.4354], ["Ga", 0.3333, 0.1667, 0.4354], ["Ga", 0.5, 0.5, 0.4354], ["Ga", 0.6667, 0.8333, 0.4354], ["Ga", 0.5, 0.0, 0.4354], ["Ga", 0.6667, 0.3333, 0.4354], ["Ga", 0.8333, 0.6667, 0.4354], ["Ga", 0.8333, 0.1667, 0.4354], ["N", 0.1667, 0.6667, 0.4232], ["N", 0.3333, 1.0, 0.4232], ["N", 0.1667, 0.1667, 0.4232], ["N", 0.3333, 0.5, 0.4232], ["N", 0.5, 0.8333, 0.4232], ["N", 0.5, 0.3333, 0.4232], ["N", 0.6667, 0.6667, 0.4232], ["N", 0.8333, 1.0, 0.4232], ["N", 0.6667, 0.1667, 0.4232], ["N", 0.8333, 0.5, 0.4232], ["N", 0.0, 0.8333, 0.4232], ["N", 1.0, 0.3333, 0.4232], ["Ga", 0.1667, 0.6667, 0.3859], ["Ga", 0.3333, 1.0, 0.3859], ["Ga", 0.1667, 0.1667, 0.3859], ["Ga", 0.3333, 0.5, 0.3859], ["Ga", 0.5, 0.8333, 0.3859], ["Ga", 0.5, 0.3333, 0.3859], ["Ga", 0.6667, 0.6667, 0.3859], ["Ga", 0.8333, 1.0, 0.3859], ["Ga", 0.6667, 0.1667, 0.3859], ["Ga", 0.8333, 0.5, 0.3859], ["Ga", 0.0, 0.8333, 0.3859], ["Ga", 1.0, 0.3333, 0.3859], ["N", 0.0, 0.5, 0.3737], ["N", 0.1667, 0.8333, 0.3737], ["N", 0.0, 0.0, 0.3737], ["N", 0.1667, 0.3333, 0.3737], ["N", 0.3333, 0.6667, 0.3737], ["N", 0.3333, 0.1667, 0.3737], ["N", 0.5, 0.5, 0.3737], ["N", 0.6667, 0.8333, 0.3737], ["N", 0.5, 0.0, 0.3737], ["N", 0.6667, 0.3333, 0.3737], ["N", 0.8333, 0.6667, 0.3737], ["N", 0.8333, 0.1667, 0.3737], ["Ga", 0.0, 0.5, 0.3365], ["Ga", 0.1667, 0.8333, 0.3365], ["Ga", 0.0, 0.0, 0.3365], ["Ga", 0.1667, 0.3333, 0.3365], ["Ga", 0.3333, 0.6667, 0.3365], ["Ga", 0.3333, 0.1667, 0.3365], ["Ga", 0.5, 0.5, 0.3365], ["Ga", 0.6667, 0.8333, 0.3365], ["Ga", 0.5, 0.0, 0.3365], ["Ga", 0.6667, 0.3333, 0.3365], ["Ga", 0.8333, 0.6667, 0.3365], ["Ga", 0.8333, 0.1667, 0.3365], ["N", 0.1667, 0.6667, 0.3243], ["N", 0.3333, 1.0, 0.3243], ["N", 0.1667, 0.1667, 0.3243], ["N", 0.3333, 0.5, 0.3243], ["N", 0.5, 0.8333, 0.3243], ["N", 0.5, 0.3333, 0.3243], ["N", 0.6667, 0.6667, 0.3243], ["N", 0.8333, 1.0, 0.3243], ["N", 0.6667, 0.1667, 0.3243], ["N", 0.8333, 0.5, 0.3243], ["N", 0.0, 0.8333, 0.3243], ["N", 1.0, 0.3333, 0.3243], ["H", 0.3333, 1.0, 0.3049], ["H", 0.1667, 0.1667, 0.3049], ["H", 0.3333, 0.5, 0.3049], ["H", 0.5, 0.8333, 0.3049], ["H", 0.6667, 0.6667, 0.3049], ["H", 0.6667, 0.1667, 0.3049], ["H", 0.8333, 0.5, 0.3049], ["H", 0.0, 0.8333, 0.3049], ["H", 1.0, 0.3333, 0.3049], ["Ga", 0.9999, 0.4996, 0.0067], ["Ga", 0.1612, 0.8223, 0.9974], ["Ga", 0.0026, 0.0024, 0.9985], ["Ga", 0.1666, 0.3361, 0.9999], ["Ga", 0.3362, 0.6677, 0.0088], ["Ga", 0.3327, 0.1678, 0.9993], ["Ga", 0.5043, 0.5015, 0.9979], ["Ga", 0.67, 0.8342, 0.9974], ["Ga", 0.4966, 0.9994, 0.9986], ["Ga", 0.666, 0.3321, 0.9989], ["Ga", 0.8322, 0.6729, 0.9972], ["Ga", 0.8305, 0.163, 1.0], ["N", 0.1674, 0.6644, 0.0145], ["N", 0.3275, 0.9949, 0.0109], ["N", 0.1671, 0.17, 0.0123], ["N", 0.3367, 0.5, 0.0126], ["N", 0.5034, 0.8363, 0.0119], ["N", 0.5017, 0.3348, 0.0118], ["N", 0.666, 0.6681, 0.0118], ["N", 0.834, 0.9983, 0.012], ["N", 0.6639, 0.1653, 0.0122], ["N", 0.8335, 0.5031, 0.0113], ["N", 0.0017, 0.834, 0.011], ["N", 0.9979, 0.3316, 0.0128], ["Ga", 0.1661, 0.6684, 0.0515], ["Ga", 0.3323, 0.9995, 0.0483], ["Ga", 0.1664, 0.1659, 0.0489], ["Ga", 0.3344, 0.497, 0.05], ["Ga", 0.5047, 0.8377, 0.0497], ["Ga", 0.5, 0.3334, 0.0487], ["Ga", 0.6666, 0.6671, 0.0484], ["Ga", 0.8338, 0.9991, 0.0487], ["Ga", 0.6661, 0.1668, 0.0489], ["Ga", 0.8304, 0.5007, 0.0493], ["Ga", 0.9999, 0.8337, 0.0482], ["Ga", 0.9995, 0.3308, 0.0501], ["N", 0.0, 0.5, 0.0616], ["N", 0.1667, 0.8333, 0.0616], ["N", 0.0, 0.0, 0.0616], ["N", 0.1667, 0.3333, 0.0616], ["N", 0.3333, 0.6667, 0.0616], ["N", 0.3333, 0.1667, 0.0616], ["N", 0.5, 0.5, 0.0616], ["N", 0.6667, 0.8333, 0.0616], ["N", 0.5, 0.0, 0.0616], ["N", 0.6667, 0.3333, 0.0616], ["N", 0.8333, 0.6667, 0.0616], ["N", 0.8333, 0.1667, 0.0616], ["Ga", 0.0, 0.5, 0.0989], ["Ga", 0.1667, 0.8333, 0.0989], ["Ga", 0.0, 0.0, 0.0989], ["Ga", 0.1667, 0.3333, 0.0989], ["Ga", 0.3333, 0.6667, 0.0989], ["Ga", 0.3333, 0.1667, 0.0989], ["Ga", 0.5, 0.5, 0.0989], ["Ga", 0.6667, 0.8333, 0.0989], ["Ga", 0.5, 0.0, 0.0989], ["Ga", 0.6667, 0.3333, 0.0989], ["Ga", 0.8333, 0.6667, 0.0989], ["Ga", 0.8333, 0.1667, 0.0989], ["N", 0.1667, 0.6667, 0.1111], ["N", 0.3333, 1.0, 0.1111], ["N", 0.1667, 0.1667, 0.1111], ["N", 0.3333, 0.5, 0.1111], ["N", 0.5, 0.8333, 0.1111], ["N", 0.5, 0.3333, 0.1111], ["N", 0.6667, 0.6667, 0.1111], ["N", 0.8333, 1.0, 0.1111], ["N", 0.6667, 0.1667, 0.1111], ["N", 0.8333, 0.5, 0.1111], ["N", 0.0, 0.8333, 0.1111], ["N", 1.0, 0.3333, 0.1111], ["Ga", 0.1667, 0.6667, 0.1484], ["Ga", 0.3333, 1.0, 0.1484], ["Ga", 0.1667, 0.1667, 0.1484], ["Ga", 0.3333, 0.5, 0.1484], ["Ga", 0.5, 0.8333, 0.1484], ["Ga", 0.5, 0.3333, 0.1484], ["Ga", 0.6667, 0.6667, 0.1484], ["Ga", 0.8333, 1.0, 0.1484], ["Ga", 0.6667, 0.1667, 0.1484], ["Ga", 0.8333, 0.5, 0.1484], ["Ga", 0.0, 0.8333, 0.1484], ["Ga", 1.0, 0.3333, 0.1484], ["N", 0.0, 0.5, 0.1606], ["N", 0.1667, 0.8333, 0.1606], ["N", 0.0, 0.0, 0.1606], ["N", 0.1667, 0.3333, 0.1606], ["N", 0.3333, 0.6667, 0.1606], ["N", 0.3333, 0.1667, 0.1606], ["N", 0.5, 0.5, 0.1606], ["N", 0.6667, 0.8333, 0.1606], ["N", 0.5, 0.0, 0.1606], ["N", 0.6667, 0.3333, 0.1606], ["N", 0.8333, 0.6667, 0.1606], ["N", 0.8333, 0.1667, 0.1606], ["Ga", 0.0, 0.5, 0.1978], ["Ga", 0.1667, 0.8333, 0.1978], ["Ga", 0.0, 0.0, 0.1978], ["Ga", 0.1667, 0.3333, 0.1978], ["Ga", 0.3333, 0.6667, 0.1978], ["Ga", 0.3333, 0.1667, 0.1978], ["Ga", 0.5, 0.5, 0.1978], ["Ga", 0.6667, 0.8333, 0.1978], ["Ga", 0.5, 0.0, 0.1978], ["Ga", 0.6667, 0.3333, 0.1978], ["Ga", 0.8333, 0.6667, 0.1978], ["Ga", 0.8333, 0.1667, 0.1978], ["N", 0.1667, 0.6667, 0.21], ["N", 0.3333, 1.0, 0.21], ["N", 0.1667, 0.1667, 0.21], ["N", 0.3333, 0.5, 0.21], ["N", 0.5, 0.8333, 0.21], ["N", 0.5, 0.3333, 0.21], ["N", 0.6667, 0.6667, 0.21], ["N", 0.8333, 1.0, 0.21], ["N", 0.6667, 0.1667, 0.21], ["N", 0.8333, 0.5, 0.21], ["N", 0.0, 0.8333, 0.21], ["N", 1.0, 0.3333, 0.21], ["H", 0.3333, 1.0, 0.2295], ["H", 0.1667, 0.1667, 0.2295], ["H", 0.3333, 0.5, 0.2295], ["H", 0.5, 0.8333, 0.2295], ["H", 0.6667, 0.6667, 0.2295], ["H", 0.6667, 0.1667, 0.2295], ["H", 0.8333, 0.5, 0.2295], ["H", 0.0, 0.8333, 0.2295], ["H", 1.0, 0.3333, 0.2295], ["Ba", 0.343, 0.4299, 0.8865], ["Sc", 0.1358, 0.1368, 0.6539], ["O", 0.0173, 0.1523, 0.9199], ["O", 0.3763, 0.3312, 0.5598], ["O", 0.3173, 0.7845, 0.909], ["Ba", 0.0392, 0.5999, 0.7532], ["O", 0.1145, 0.4709, 0.9047], ["O", 0.1476, 0.7489, 0.9657], ["O", 0.0727, 0.3853, 0.7557], ["Ba", 0.1762, 0.3987, 0.5895], ["O", 0.5686, 0.0828, 0.8644], ["O", 0.7447, 0.2821, 0.6823], ["O", 0.9628, 0.1483, 0.6511], ["Sc", 0.6541, 0.1512, 0.9465], ["Ba", 0.7355, 0.3411, 0.5848], ["O", 0.06, 0.0576, 0.5695], ["O", 0.2602, 0.2098, 0.6837], ["O", 0.3432, 0.57, 0.6229], ["O", 0.8972, 0.0877, 0.7898], ["Sc", 0.506, 0.3414, 0.9412], ["O", 0.5282, 0.1835, 0.9215], ["O", 0.2286, 0.4833, 0.6771], ["O", 0.7854, 0.7584, 0.6221], ["Ba", 0.3292, 0.7777, 0.6093], ["O", 0.5428, 0.3603, 0.8648], ["O", 0.8211, 0.1579, 0.9658], ["O", 0.7499, 0.1014, 0.9182], ["O", 0.1756, 0.8415, 0.5732], ["Ba", 0.4431, 0.2686, 0.8214], ["Ba", 0.9075, 0.5484, 0.9372], ["Ba", 0.7101, 0.049, 0.6661], ["Ba", 0.428, 0.9338, 0.8271], ["O", 0.4926, 0.9932, 0.9639], ["Ba", 0.2837, 0.9594, 0.9354], ["Sc", 0.0732, 0.2269, 0.7718], ["Ba", 0.5726, 0.8838, 0.8936], ["O", 0.6909, 0.8514, 0.6935], ["O", 0.3497, 0.6372, 0.5699], ["Ba", 0.9732, 0.4224, 0.6582], ["O", 0.5, 0.6372, 0.9127], ["Ba", 0.6893, 0.1353, 0.7688], ["O", 0.4998, 0.0456, 0.5695], ["Ba", 0.1993, 0.5312, 0.8093], ["Sc", 0.1709, 0.2136, 0.9468], ["O", 0.3309, 0.1842, 0.965], ["Ba", 0.0409, 0.0935, 0.8304], ["O", 0.2324, 0.7628, 0.7852], ["Ba", 0.3159, 0.6155, 0.944], ["O", 0.9791, 0.202, 0.8665], ["Ba", 0.0419, 0.7337, 0.8296], ["Ba", 0.5662, 0.2924, 0.6577], ["O", 0.8194, 0.1589, 0.571], ["O", 0.2127, 0.2895, 0.8], ["O", 0.774, 0.4138, 0.6268], ["O", 0.021, 0.717, 0.8879], ["Ba", 0.9984, 0.9579, 0.8894], ["Ba", 0.8945, 0.9993, 0.608], ["Sc", 0.1594, 0.8551, 0.6599], ["Ba", 0.1976, 0.9904, 0.7762], ["O", 0.1286, 0.139, 0.744], ["O", 0.6166, 0.9717, 0.6181], ["Ba", 0.7502, 0.6016, 0.8771], ["Ba", 0.4056, 0.7418, 0.6885], ["O", 0.0136, 0.0301, 0.9641], ["O", 0.5955, 0.1795, 0.8064], ["Sc", 0.6376, 0.9944, 0.5825], ["O", 0.665, 0.5032, 0.9212], ["O", 0.8186, 0.6721, 0.9633], ["O", 0.8629, 0.8228, 0.8403], ["Ba", 0.3117, 0.0436, 0.7103], ["O", 0.5275, 0.5032, 0.6623], ["O", 0.3251, 0.283, 0.9205], ["O", 0.6701, 0.3283, 0.964], ["O", 0.2915, 0.7149, 0.7302], ["O", 0.5038, 0.5074, 0.9632], ["Sc", 0.3895, 0.8299, 0.7603], ["O", 0.3597, 0.9415, 0.6703], ["Sc", 0.6623, 0.672, 0.9393], ["O", 0.9443, 0.8016, 0.7642], ["Ba", 0.7656, 0.7055, 0.6676], ["O", 0.0554, 0.8534, 0.6911], ["Ba", 0.237, 0.3752, 0.7174], ["O", 0.4236, 0.0181, 0.7519], ["O", 0.1092, 0.6851, 0.6408], ["Ba", 0.8135, 0.2736, 0.8368], ["Sc", 0.9433, 0.2687, 0.8987], ["O", 0.9667, 0.4936, 0.8111], ["O", 0.124, 0.9716, 0.6342], ["O", 0.7961, 0.846, 0.9161], ["Ba", 0.5745, 0.6191, 0.597], ["Ba", 0.7604, 0.8197, 0.7931], ["O", 0.673, 0.8375, 0.9627], ["Sc", 0.339, 0.4493, 0.6508], ["O", 0.2427, 0.6811, 0.851], ["Ba", 0.919, 0.9173, 0.7235], ["O", 0.673, 0.8449, 0.5698], ["Sc", 0.1658, 0.6565, 0.8863], ["O", 0.8134, 0.3499, 0.8858], ["O", 0.2363, 0.0159, 0.8244], ["O", 0.2552, 0.2752, 0.6273], ["O", 0.9963, 0.4852, 0.5718], ["Ba", 0.274, 0.0903, 0.593], ["O", 0.5588, 0.8653, 0.7801], ["Ba", 0.9566, 0.6853, 0.6031], ["Sc", 0.6038, 0.2418, 0.8858], ["Sc", 0.8431, 0.0127, 0.9422], ["O", 0.1704, 0.3667, 0.9659], ["O", 0.7512, 0.5767, 0.5677]]}, "definitions": "The barrier for holes is the channel's valence edge less the insulator's, and that for electrons is the insulator's conduction edge less the channel's. By our own rule, the glass's valence edge passes over one filled level for every 20 anions, which in oxides usually puts it 0.2 to 0.7 eV under the highest, and with nitrogen can put it further. Its conduction edge passes over up to as many empty levels that are spread over fewer than ten atoms.", "run_times": ["r²SCAN and HSE06 on the channel's crystal (4 atoms): 11 s on 16 vCPUs (Intel Xeon).", "melt, quench and vibrations of the glass with PET-MAD, 6 runs (99 atoms): 1,649 to 1,700 s each on 4 vCPUs (AMD EPYC).", "r²SCAN relaxation of the glass in the DFT code, 6 runs (99 atoms): 242 to 866 s each on 16 vCPUs (AMD EPYC).", "levels of the glass in the DFT code, once with HSE06 and twice with dielectric-dependent PBE0, 6 runs (99 atoms): 362 to 1,234 s each on 16 vCPUs (AMD EPYC, Intel Xeon).", "melt and quench of the insulator on the channel with PET-MAD, 10 runs (276 atoms): 623 to 1,453 s each on 16 vCPUs (AMD EPYC, Intel Xeon).", "r²SCAN relaxation of the stack in the DFT code, 10 runs (366 atoms): 510 to 2,183 s each on 16 vCPUs (AMD EPYC, Intel Xeon)."]}